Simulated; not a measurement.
{"formula": "Fr3PtH5", "space_group": "P4/mbm", "property": "band gap", "method": {"name": "HSE06, without phonons or spin–orbit coupling, but for the values that name the coupling", "program": "dft", "known_error": "In our tests on nine compounds of Pd, Pt or Ir without moments, none an oxide, fluoride or chloride, HSE06 missed the measured gap by 0.3 eV on average, either way."}, "notes": ["The change that spin–orbit coupling makes to the gap is from HSE06 made self-consistent with it.", "The remaining notes are on the crystal's structure and ground state.", "Nearly all the compounds of Fr from which the hull is built are copies of like elements' compounds, so a missing competing phase is likelier than usual."], "values": {"band_gap_eV": 2.62, "gap_type": "indirect", "valence_top_at": "Z", "conduction_bottom_at": "M", "least_direct_gap_eV": 3.23, "least_direct_gap_at": "Z", "band_gap_with_spin_orbit_eV": 2.56, "least_direct_gap_with_spin_orbit_eV": 3.12}, "structure": {"cell": {"a": 8.164, "c": 6.287}, "sites": [["Fr", "2a", 0, 0, 0], ["Fr", "4h", 0.1843, 0.6843, 0.5], ["Pt", "2d", 0, 0.5, 0], ["H", "2b", 0, 0, 0.5], ["H", "8k", 0.3973, 0.8973, 0.1824]], "relaxed_in": "r²SCAN+rVV10", "starting_structure": "a guess, made by putting other elements into another crystal's structure, with its cell estimated from like compounds, by learned potentials and a fit to DFT's volumes"}, "ground_state": {"method": "r²SCAN+rVV10", "program": "dft", "energy_above_hull_meV_per_atom": 0, "band_gap_eV": 1.99, "band_gap_with_spin_orbit_eV": 1.96, "magnetic_order": "none"}, "run_times": {"this_property": ["HSE06 single point with band energies (18 atoms, 36 k-points, bands at 3 k-points): 22 s on 32 vCPUs (Intel Xeon).", "HSE06 single point (18 atoms, 8 k-points): 9 s on 16 vCPUs (Intel Xeon).", "HSE06+SOC single point (18 atoms, 8 k-points): 5.1 min on 32 vCPUs (Intel Xeon).", "Together these used 3.0 vCPU-hours."]}}